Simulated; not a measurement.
{"formula": "C16H8I2N2O2", "space_group": "P2_1/c", "property": "orbital make-up of the electronic states", "method": {"name": "r²SCAN+rVV10, with Löwdin's projections of the states", "program": "our DFT code", "known_error": "In our tests on 61 crystals, our DFT code and VASP agreed within 0.05 eV on a centre and 1 point on a share nine times in ten, but another choice of orbitals often changes a share by 10 to 60% of itself, and typically moves a centre by 0.1 eV, or by 0.3 for an early metal's d and 0.7 for a metal's p."}, "notes": ["Our DFT code projects the states on free atoms' orbitals, made orthogonal by Löwdin's method, and our own script averages over energy, so counts and shares are approximate.", "A shell's centre is the mean energy of the middle 80% of its filled states, over all its element's atoms, and its marks are the means around their 10% and 90% points. Its count includes its share of the bonds, so a formally empty shell has one too.", "Energies are from the valence-band top, and states are counted down to −12 eV. A shell may have gaps between its marks, so its centre is a mean and needn't be a level. Weight in a distant band can pull a mark far out, and the centre too.", "The shares of the highest filled and the lowest empty state are means over any states that are degenerate with them. Those within 0.3 eV can differ, since a flatter band nearby can outweigh that state.", "The rest of the states lies in shells that aren't named, such as most elements' outer s, or in no orbital, as between the atoms.", "These states are calculated without spin–orbit coupling, which would split I 5p."], "caution": "Some of these results are doubtful; see the notes after them.", "values": {"filled_shells": {"C 2p": {"electrons_per_atom": 2.5, "centre_eV": -5.6, "lower_mark_eV": -9.7, "upper_mark_eV": -1.7}, "H 1s": {"electrons_per_atom": 0.6, "centre_eV": -6.99, "lower_mark_eV": -10.4, "upper_mark_eV": -4.2}, "O 2p": {"electrons_per_atom": 4.6, "centre_eV": -4.22, "lower_mark_eV": -7.5, "upper_mark_eV": -1.3}, "N 2p": {"electrons_per_atom": 3.5, "centre_eV": -6.54, "lower_mark_eV": -10.3, "upper_mark_eV": -0.9}, "I 5p": {"electrons_per_atom": 4.9, "centre_eV": -2.32, "lower_mark_eV": -5.0, "upper_mark_eV": -1.0}}, "shares_within_0.3_eV_of_the_valence_band_top_percent": {"C 2p": 45, "N 2p": 30, "O 2p": 14, "I 5p": 9, "the rest": 2}, "shares_within_0.3_eV_of_the_conduction_band_bottom_percent": {"C 2p": 69, "O 2p": 25, "N 2p": 3, "the rest": 3}, "shares_of_the_highest_filled_state_percent": {"C 2p": 42, "N 2p": 35, "O 2p": 15, "I 5p": 6, "the rest": 2}, "shares_of_the_lowest_empty_state_percent": {"C 2p": 68, "O 2p": 26, "N 2p": 4, "the rest": 2}}, "structure": {"cell": {"a": 14.037, "b": 4.307, "c": 11.71, "beta": 96.48}, "sites": [["C", "4e", 0.0404, 0.0856, 0.4961], ["C", "4e", 0.095, 0.0972, 0.3948], ["C", "4e", 0.1643, 0.0909, 0.0414], ["C", "4e", 0.1743, 0.1935, 0.9292], ["C", "4e", 0.2302, 0.6125, 0.5986], ["C", "4e", 0.2514, 0.1001, 0.8727], ["C", "4e", 0.307, 0.7062, 0.5416], ["C", "4e", 0.3175, 0.5995, 0.4307], ["H", "4e", 0.062, 0.1827, 0.1581], ["H", "4e", 0.2218, 0.6949, 0.6843], ["H", "4e", 0.2594, 0.1851, 0.7872], ["H", "4e", 0.3596, 0.6354, 0.084], ["O", "4e", 0.0741, 0.545, 0.8039], ["N", "4e", 0.0843, 0.224, 0.0797], ["I", "4e", 0.4349, 0.7474, 0.8496]], "relaxed_in": "r²SCAN+rVV10", "starting_structure": "a measured one from the Crystallography Open Database"}, "ground_state": {"method": "r²SCAN+rVV10", "program": "our DFT code", "energy_above_hull_meV_per_atom": 294, "magnetic_order": "none"}, "notes_on_the_results": {"notes": ["What a shell has below the lowest energy that is counted, as in the 2s bands of N, O and F, is left out, so its count can be short. That limit may run through a band here, so the marks and centres of H 1s and N 2p may depend on it.", "The remaining notes are on the crystal's structure and ground state.", "In our tests on crystals of molecules, so narrow a gap in r²SCAN+rVV10 was typically 25 to 40% narrower than HSE06's, which may itself be too narrow."]}, "run_times": {"this_property": ["Our DFT code, r²SCAN+rVV10 single point with density of states (60 atoms, 63 k-points, 260-point k-mesh for the density of states): 1.9 min on 16 vCPUs (Intel Xeon)."]}}